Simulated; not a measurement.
{"material": "amorphous SiO₂/largely crystalline HfO₂ with an oxide layer of 50% Ge and 50% Ra", "family": "dipole layers between amorphous silica and largely crystalline hafnia", "design": {"dopant": "Ra", "codopant": "Ge", "share": 50}, "added_cations_1e14_per_cm2": {"Ge": 3.63, "Ra": 3.63}, "method": "Learned potentials made this structure. NEP89 quenched the two films, and PET-MAD relaxed them, and then, with every mass set to 25 u, melted the middle of the stack at 5000 K, held it at 3200 K for 4.5 ps, cooled it to 1400 K in 9 ps and then to 100 K, and relaxed it. r²SCAN at 500 eV (PAW, Γ point, dipole correction) then relaxed it for up to 12 steps, towards 0.12 eV/Å. Atoms tagged 0 stayed where the potentials put them, and those tagged 2 moved as one body. The undoped stacks' and crystalline oxides' values were calculated beforehand in the DFT code, with the same PAW files. A threshold shift is the vacuum step of a blank, which is the same stack with a layer of HfO₂, less this stack's.", "check_against_measurements": "This method missed its check: for six elements, differences between mean shifts were 0.32 V off, where 0.25 was allowed and predicting no change gives 0.44. That supports a large change's direction, and not its size. The other quantities are unchecked. No measured shift was compared for Ge. No measured shift was compared for Ra.", "limits": "There is no silicon channel, gate metal or fixed charge, and the layer was put at the interface by hand. The potentials have no explicit long-range electrostatics. PET-MAD's energies favour large dipoles more than r²SCAN's do, so it probably exaggerates differences between layers. The slab's free faces can set its gap. The melt's height is fixed by an assumed volume for each oxide, which the added thickness mostly repeats.", "note": "This is one small glass. Its step scatters from glass to glass by 0.6 to 1.2 V, depending on the layer, so only the mean of many is a prediction. A state's shares are as the DFT code divides it among the atoms, and another division would give other shares.", "zero_of_the_shifts": "The blank only adds HfO₂ to HfO₂, which should shift nothing, yet its vacuum step lies 0.26 ± 0.05 V from that of the stack with no layer, for an unknown cause. So the zero of these shifts is unsure by about that much, and those from the blank were mostly more negative than the measured ones.", "threshold_shift_of_all_cells_V": {"mean": -0.895, "standard_error": 0.082, "cells": 118, "mean_from_the_stack_with_no_layer": -0.644}, "r2SCAN": {"vacuum_step_hafnia_less_silica_eV": 1.456, "slab_gap_eV": 2.177, "highest_filled_state_shares": {"O": 0.93, "Si": 0.0, "Hf": 0.04, "Ra": 0.03, "Ge": 0.0}, "lowest_empty_state_shares": {"O": 0.62, "Si": 0.12, "Hf": 0.0, "Ra": 0.02, "Ge": 0.24}, "threshold_shift_V": -3.362, "largest_force_left_eV_per_angstrom": 0.079, "dopants": {"Ge": {"effective_coordination_number": 3.99, "oxygen_bond_angstrom": 1.767, "share_of_its_oxygens_on_Si": 0.67, "share_of_its_oxygens_on_Hf": 0.13}, "Ra": {"effective_coordination_number": 4.9, "oxygen_bond_angstrom": 2.774, "share_of_its_oxygens_on_Si": 0.25, "share_of_its_oxygens_on_Hf": 0.6}}, "Si_O_Si_bridges": 42, "oxygens_on_one_Si": 11, "O_O_bonds": 0}, "structure_from_the_learned_potentials": {"cell_angstrom": [10.5, 10.5, 30.0], "elements": "O O O O O Si O Si O O O O Si O Si O Si O Si O O O O Si O Si Si Si O Si O O O Si O Si Si O Si Si O O Si O O Si O Si O O O O O O O Si Si O O O O Si O O O O O O Si O O Si O Hf O O O O Hf Hf O O Hf O O Hf O O Hf O Hf O O O O O Hf O Hf O O O O O O O Hf O O O Hf Hf Hf O O Hf O Hf Hf O O O Hf Hf Hf O O O O O O Hf Hf Hf O O Hf O O O O O O Hf Ra O O Ra O O O Ge Ra O Ge O O O O Ge Ge O Ra O", "tags": "00010111010101100110000000010110111000000010110111001100010111111011110112222121121122112121222212112222122121122112121222111122211211121111121211111111111111111111", "positions_angstrom": [[1.98, 3.914, 8.115], [7.871, 2.614, 8.233], [5.545, 5.747, 6.737], [5.379, 8.88, 12.605], [4.013, 0.08, 6.157], [3.333, 1.359, 11.742], [4.612, 7.861, 10.274], [0.135, 5.295, 13.258], [9.98, 6.447, 5.355], [0.725, 9.477, 12.473], [4.756, 4.007, 8.505], [7.618, 10.298, 12.86], [0.583, 4.335, 8.845], [6.87, 9.106, 10.511], [4.436, 7.766, 11.876], [0.914, 9.46, 9.094], [7.845, 2.907, 6.618], [3.132, 2.777, 10.781], [1.95, 0.105, 9.687], [8.814, 4.104, 6.097], [8.344, 1.584, 5.782], [6.611, 7.559, 8.414], [1.002, 4.284, 5.701], [5.262, 9.753, 6.773], [1.362, 9.98, 6.581], [8.335, 0.04, 6.305], [10.143, 5.045, 6.196], [1.428, 8.103, 12.967], [5.351, 8.254, 6.149], [8.293, 1.18, 13.398], [4.784, 1.558, 12.43], [2.798, 0.661, 8.408], [2.116, 1.244, 12.835], [6.946, 9.045, 12.146], [2.904, 7.971, 12.339], [9.176, 7.733, 5.994], [5.084, 4.227, 6.935], [10.095, 8.07, 7.29], [2.203, 3.553, 6.527], [0.196, 9.522, 7.646], [6.27, 3.27, 6.367], [4.989, 9.603, 8.36], [5.879, 2.796, 12.371], [9.394, 0.018, 7.56], [8.572, 1.206, 10.467], [4.356, 3.876, 10.039], [2.123, 1.965, 6.222], [4.43, 5.202, 13.377], [7.804, 7.767, 12.735], [5.676, 3.466, 10.89], [6.756, 10.362, 6.644], [8.835, 9.25, 5.376], [3.214, 0.04, 10.778], [5.013, 6.334, 12.397], [10.26, 2.956, 9.017], [2.582, 0.539, 6.809], [6.294, 7.138, 6.867], [3.493, 5.153, 10.482], [7.734, 7.048, 6.186], [4.209, 5.845, 14.842], [9.883, 1.22, 12.947], [0.675, 0.604, 12.24], [8.144, 1.268, 14.982], [0.67, 4.015, 12.458], [0.88, 0.929, 10.64], [10.331, 5.324, 7.798], [2.983, 4.625, 12.979], [0.931, 5.052, 10.22], [8.937, 2.1, 9.305], [7.376, 2.384, 12.72], [3.7, 4.014, 6.119], [5.783, 8.578, 9.39], [9.438, 7.428, 15.257], [1.79, 7.37, 23.117], [5.288, 0.687, 24.645], [0.04, 1.0, 22.818], [5.287, 3.494, 24.583], [1.781, 2.414, 20.887], [8.791, 2.12, 23.112], [7.029, 9.016, 20.5], [7.171, 2.444, 18.96], [1.788, 0.687, 24.64], [3.493, 3.798, 20.497], [5.442, 1.18, 17.076], [5.292, 8.747, 24.591], [5.291, 7.371, 23.122], [1.553, 6.708, 17.032], [3.524, 10.439, 18.838], [3.541, 10.035, 24.216], [1.768, 7.645, 20.925], [0.042, 10.037, 24.214], [3.377, 5.179, 18.877], [3.54, 1.001, 22.825], [8.79, 5.934, 24.642], [5.285, 5.933, 24.645], [7.044, 8.779, 22.64], [1.712, 1.167, 19.112], [0.04, 6.253, 22.823], [8.833, 1.132, 19.505], [5.258, 4.922, 20.63], [1.788, 5.933, 24.638], [3.54, 6.254, 22.822], [1.786, 3.494, 24.577], [7.039, 6.255, 22.829], [10.413, 2.473, 19.006], [3.533, 3.523, 22.628], [0.037, 4.783, 24.207], [3.562, 7.684, 18.972], [0.04, 8.774, 22.637], [8.801, 4.918, 20.862], [0.054, 3.821, 20.509], [3.536, 4.784, 24.209], [5.289, 2.119, 23.116], [8.764, 2.416, 21.032], [10.482, 5.221, 18.922], [7.041, 10.037, 24.221], [5.337, 2.4, 20.906], [1.789, 2.119, 23.109], [5.264, 1.155, 19.11], [1.793, 8.745, 24.586], [8.788, 3.495, 24.581], [0.035, 3.525, 22.624], [1.717, 6.453, 19.254], [5.265, 6.358, 19.208], [0.047, 9.068, 20.506], [8.792, 10.156, 20.884], [7.038, 3.528, 22.63], [7.04, 1.004, 22.831], [8.792, 8.746, 24.594], [1.753, 4.964, 20.728], [10.4, 7.716, 19.022], [7.038, 4.784, 24.214], [7.024, 3.784, 20.518], [3.55, 9.061, 20.46], [8.732, 7.627, 21.006], [8.795, 0.688, 24.642], [8.787, 6.354, 19.444], [1.79, 10.15, 20.624], [5.332, 7.632, 20.927], [5.346, 5.792, 17.197], [6.981, 6.125, 15.013], [3.548, 8.777, 22.635], [5.311, 10.153, 20.581], [8.791, 7.373, 23.122], [3.349, 10.061, 16.232], [0.597, 6.742, 12.589], [9.011, 5.305, 13.356], [2.55, 3.831, 16.636], [10.431, 10.462, 18.916], [7.221, 10.435, 18.903], [7.083, 7.683, 18.92], [2.1, 4.45, 11.419], [7.673, 9.571, 16.516], [7.161, 5.153, 18.948], [5.457, 6.716, 15.778], [1.526, 8.121, 14.604], [3.594, 2.499, 18.961], [0.707, 5.337, 14.801], [5.453, 8.411, 15.793], [0.654, 6.929, 15.62], [8.276, 6.735, 14.044], [1.867, 1.425, 17.146], [6.975, 3.273, 16.459], [5.445, 3.92, 13.484]]}, "structure_after_r2SCAN": {"cell_angstrom": [10.5, 10.5, 30.0], "elements": "O O O O O Si O Si O O O O Si O Si O Si O Si O O O O Si O Si Si Si O Si O O O Si O Si Si O Si Si O O Si O O Si O Si O O O O O O O Si Si O O O O Si O O O O O O Si O O Si O Hf O O O O Hf Hf O O Hf O O Hf O O Hf O Hf O O O O O Hf O Hf O O O O O O O Hf O O O Hf Hf Hf O O Hf O Hf Hf O O O Hf Hf Hf O O O O O O Hf Hf Hf O O Hf O O O O O O Hf Ra O O Ra O O O Ge Ra O Ge O O O O Ge Ge O Ra O", "tags": "00010111010101100110000000010110111000000010110111001100010111111011110112222121121122112121222212112222122121122112121222111122211211121111121211111111111111111111", "positions_angstrom": [[1.98, 3.914, 8.115], [7.871, 2.614, 8.233], [5.545, 5.747, 6.737], [5.399, 8.983, 12.536], [4.013, 0.08, 6.157], [3.324, 1.46, 11.717], [4.62, 7.903, 10.255], [0.127, 5.496, 13.302], [9.98, 6.447, 5.355], [0.745, 9.587, 12.342], [4.756, 4.007, 8.505], [7.593, 10.437, 12.84], [0.583, 4.335, 8.845], [6.891, 9.181, 10.467], [4.452, 7.849, 11.868], [0.914, 9.46, 9.094], [7.845, 2.907, 6.618], [3.118, 2.841, 10.723], [1.943, 0.129, 9.697], [8.814, 4.104, 6.097], [8.344, 1.584, 5.782], [6.611, 7.559, 8.414], [1.002, 4.284, 5.701], [5.262, 9.753, 6.773], [1.362, 9.98, 6.581], [8.335, 0.04, 6.305], [10.143, 5.045, 6.196], [1.442, 8.241, 12.923], [5.351, 8.254, 6.149], [8.266, 1.342, 13.339], [4.763, 1.691, 12.412], [2.798, 0.661, 8.408], [2.074, 1.376, 12.76], [6.97, 9.168, 12.119], [2.923, 8.076, 12.304], [9.176, 7.733, 5.994], [5.084, 4.227, 6.935], [10.095, 8.07, 7.29], [2.203, 3.553, 6.527], [0.196, 9.522, 7.646], [6.27, 3.27, 6.367], [4.989, 9.603, 8.36], [5.871, 2.924, 12.351], [9.394, 0.018, 7.56], [8.598, 1.091, 10.373], [4.295, 3.958, 10.039], [2.123, 1.965, 6.222], [4.47, 5.302, 13.377], [7.835, 7.896, 12.672], [5.625, 3.623, 10.892], [6.756, 10.362, 6.644], [8.835, 9.25, 5.376], [3.207, 0.114, 10.777], [5.028, 6.41, 12.351], [10.26, 2.956, 9.017], [2.582, 0.539, 6.809], [6.294, 7.138, 6.867], [3.414, 5.243, 10.409], [7.734, 7.048, 6.186], [4.196, 5.992, 14.796], [9.857, 1.326, 12.865], [0.651, 0.711, 12.175], [8.1, 1.559, 14.893], [0.665, 4.196, 12.522], [0.873, 1.015, 10.561], [10.331, 5.324, 7.798], [3.056, 4.672, 12.927], [0.873, 5.058, 10.215], [8.945, 2.091, 9.301], [7.386, 2.486, 12.525], [3.7, 4.014, 6.119], [5.802, 8.6, 9.399], [9.373, 7.703, 15.249], [1.634, 7.884, 23.132], [5.131, 1.201, 24.659], [-0.117, 1.515, 22.833], [5.13, 4.008, 24.597], [1.628, 2.92, 20.912], [8.634, 2.634, 23.126], [6.87, 9.502, 20.511], [7.018, 2.927, 18.99], [1.631, 1.202, 24.654], [3.345, 4.292, 20.524], [5.286, 1.636, 17.108], [5.135, 9.261, 24.605], [5.134, 7.885, 23.136], [1.458, 7.136, 17.043], [3.387, 10.937, 18.929], [3.384, 10.55, 24.231], [1.635, 8.139, 20.929], [-0.115, 10.552, 24.229], [3.252, 5.682, 18.93], [3.383, 1.516, 22.839], [8.634, 6.449, 24.656], [5.129, 6.448, 24.659], [6.887, 9.293, 22.654], [1.541, 1.638, 19.132], [-0.117, 6.768, 22.837], [8.669, 1.606, 19.546], [5.121, 5.421, 20.653], [1.632, 6.448, 24.652], [3.383, 6.768, 22.836], [1.63, 4.008, 24.592], [6.883, 6.769, 22.844], [10.274, 2.937, 19.041], [3.377, 4.038, 22.642], [-0.119, 5.297, 24.221], [3.421, 8.204, 18.937], [-0.117, 9.288, 22.651], [8.654, 5.423, 20.881], [-0.099, 4.304, 20.526], [3.379, 5.298, 24.223], [5.132, 2.634, 23.13], [8.614, 2.92, 21.046], [10.324, 5.688, 18.926], [6.884, 10.551, 24.235], [5.178, 2.906, 20.918], [1.632, 2.633, 23.123], [5.116, 1.639, 19.145], [1.636, 9.259, 24.6], [8.632, 4.01, 24.595], [-0.122, 4.039, 22.638], [1.566, 6.922, 19.275], [5.116, 6.83, 19.22], [-0.115, 9.551, 20.518], [8.633, 10.657, 20.925], [6.881, 4.042, 22.644], [6.883, 1.519, 22.845], [8.635, 9.26, 24.608], [1.589, 5.462, 20.744], [10.279, 8.184, 19.038], [6.881, 5.299, 24.228], [6.88, 4.278, 20.533], [3.397, 9.545, 20.48], [8.577, 8.13, 21.002], [8.638, 1.202, 24.656], [8.643, 6.834, 19.461], [1.615, 10.635, 20.636], [5.172, 8.12, 20.92], [5.202, 6.158, 17.198], [6.919, 6.346, 15.01], [3.392, 9.292, 22.649], [5.169, 10.647, 20.63], [8.634, 7.888, 23.137], [3.175, 10.262, 16.457], [0.634, 6.876, 12.531], [9.008, 5.517, 13.392], [2.624, 4.185, 16.734], [10.24, 10.924, 18.933], [7.053, 10.916, 18.946], [6.921, 8.174, 18.903], [2.069, 4.584, 11.453], [7.441, 9.989, 16.588], [7.017, 5.64, 18.964], [5.374, 6.995, 15.734], [1.49, 8.356, 14.542], [3.428, 2.994, 18.992], [0.705, 5.612, 14.828], [5.329, 8.679, 15.611], [0.593, 7.222, 15.607], [8.244, 6.942, 14.072], [1.72, 1.789, 17.176], [6.935, 3.669, 16.499], [5.505, 4.034, 13.498]]}, "run_times": ["melt and quench of 2 cells with the learned potential PET-MAD, 64 runs (164 atoms): 2,034 to 4,594 s each on 4 vCPUs (AMD EPYC, Intel Xeon).", "r²SCAN relaxation, 128 runs (164 atoms): 271 to 3,019 s each on 16 vCPUs (AMD EPYC, Intel Xeon).", "HSE06 single point, 4 runs (164 atoms): 438 to 837 s each on 16 vCPUs (AMD EPYC, Intel Xeon)."]}